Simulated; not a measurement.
{"fragment": "CH2C(C)CH", "formula": "C4H3", "face": "θ-CuAl₂(101)", "about": "Part of a network of reactions for the thermal atomic layer deposition of CuAl2 on itself. The slab was cut from the crystal at rev-vdW-DF2's lattice (a = 6.044, c = 4.870 Å), and is 6.3 Å thick, with its lowest 42% of atoms held and Al and Cu outermost. In rev-vdW-DF2 its surface energy is 20% above that of the lowest face that was tried, (001), at chemical potentials midway between those of the film's equilibria with its two neighbouring solids. In rev-vdW-DF2's tests of this slab with Cl, CO and an adatom, a finer k-mesh than the energies' moved an energy of adsorption by up to 0.03 eV (2.5%), a wider cell (where the site was the same) by 0.01 eV (1.1%), and more held layers by 0.11 eV (10.4%), where the percentages are of those energies' mean size. By rev-vdW-DF2's static energies this ending would take up more Al even at the film's Al-poor limit, so a lone fragment here binds to a face that would probably be partly covered. The film is taken to be this form of the crystal, though it may grow in another, or be amorphous.", "method": "Plane-wave PAW DFT. rev-vdW-DF2 made the structures and vibrations, from starts that learned potentials proposed, and r²SCAN+rVV10, optB88-vdW and RPBE are single points on those structures. optB88-vdW is close kin to rev-vdW-DF2, so their agreement shows little, and RPBE has no dispersion, so it binds large fragments too weakly. A star marks what is adsorbed. Each fragment is alone in its cell on a clean face, where a film that grows is crowded and rough. Energies are electronic, with no zero-point energy unless they say so. The slab is Al48Cu24, with its lowest 30 atoms held, in a cell of 1.41 nm² by 22.5 Å, with a dipole correction. Its k-mesh is 2×2 shifted for structures and 3×3 shifted for energies, which are extrapolated from a Gaussian smearing of 0.2 eV. Each energy had a search for lower electronic states. rev-vdW-DF2's also tested for a magnet, and the other methods have spin only where it found one. Free molecules and solids were relaxed in rev-vdW-DF2 too, in cells and meshes of their own, and each method has one cutoff for them and the slab. Atoms count as bonded within 1.22 times the sum of their covalent radii plus 0.1 Å, and hollows of different stacking aren't told apart. Wavenumbers are with the slab held still, so by the reduced mass the stretch of a bond to one of its atoms is too low, by up to about half where that atom is much the lighter.", "search": "The learned potential PET-MAD relaxed 112 starts, which were made by docking it at random sites. It then tried 64 changes to the lowest. Another learned potential relaxed 144 more starts. DFT relaxed 5 of the proposed structures.", "known_errors": ["Against 9 binding energies of H, O and small molecules on Ru, Rh and Ir, derived from measurements, the mean absolute error was 0.33 eV (29% of the mean size) in rev-vdW-DF2, 0.49 (43%) in r²SCAN+rVV10, 0.33 (29%) in optB88-vdW and 0.29 (25%) in RPBE. In rev-vdW-DF2, all of them were too strong. RPBE's error is mostly that of NH₃ and two alkanes, which it binds too weakly or not at all. In rev-vdW-DF2, 7 differences between them of over 0.2 eV (0.61 on average) were 25% off, and 100% had the right sign. So rev-vdW-DF2 missed our pass mark (0.2 eV and 25%, with differences under 50% off and 85% right in sign). Trends between faces are barely tested. No measured case had a halogen, a precursor or a large ligand, or was on Mo or a compound.", "A random 75 early fragments were searched again, about three times as hard and from another seed. In rev-vdW-DF2 that found a state over 0.1 eV lower (3% of a mean formation energy) in 6 of them, by at most 0.8 eV. The larger ones among them had had about 50 to 65 starts on PET-MAD, where later ones have 112."], "first_starts_that_became_something_else_on_PET-MAD": {"cyclo[C(CH2)CCH]*": 20, "cyclo[C(C)CH2CH]*": 7, "cyclo[C(CH)CCH2]*": 5, "CH2CCCH*": 1}, "formation_energy_eV": {"reaction": "4 CH4(g) → CH2C(C)CH* + 6.5 H2(g)", "rev-vdW-DF2": 5.17, "r²SCAN+rVV10": 5.74, "optB88-vdW": 5.08, "RPBE": 6.58, "range": "1.50 eV, 27% of their mean size (0.66 eV without RPBE)", "signs": "agree"}, "in_rev-vdW-DF2": {"bonded": "C to 3 Al; C to 1 Al (×2); C to 1 Al and 1 Cu", "bonds_to_the_slab_Å": {"C1–Al(s)": [1.97, 2.06, 2.06], "C2–Al(s)": [2.55], "C3–Cu(s)": [2.01], "C3–Al(s)": [2.04], "C5–Al(s)": [2.09]}, "own_bonds_Å": {"C1–C2": 1.44, "C2–C3": 1.44, "C3–H4": 1.1, "C2–C5": 1.46, "C5–H6": 1.1, "C5–H7": 1.1}, "bader_charge_e": -3.15, "bader_charges_e": {"C1": -1.85, "C2": -0.03, "C3": -0.81, "H4": 0.02, "C5": -0.53, "H6": 0.03, "H7": 0.02}, "work_function_eV": {"clean": 4.6, "with_it": 4.42}, "d_band_centre_of_the_bonded_atoms_when_clean_eV": -3.3, "largest_move_of_a_slab_atom_Å": 0.61, "poses_and_their_eV_above_it_on_the_structures_mesh": [["C to 3 Al; C to 1 Al (×2); C to 1 Al and 1 Cu", 0.0], ["C to 3 Al; C to 1 Al and 1 Cu; C to 1 Al", 0.11], ["C to 3 Al and 1 Cu; C to 1 Al (×2); C to 1 Al and 1 Cu", 0.21], ["C to 3 Al and 1 Cu; C to 2 Al and 1 Cu; C to 1 Al", 0.35]], "structure_Å": "C1 0.00 0.00 0.00; C2 0.33 -1.04 0.94; C3 1.64 -1.62 0.90; H4 1.94 -2.17 1.81; C5 -0.73 -1.67 1.73; H6 -1.49 -0.99 2.14; H7 -0.41 -2.44 2.44; Al(s) 0.69 -0.49 -1.87; Al(s) -1.54 1.18 -0.36; Al(s) 1.36 1.54 -0.06; Al(s) -1.64 -2.35 -0.02; Al(s) 1.72 -3.00 -0.60; Cu(s) 2.98 -0.61 -0.19"}, "run_times": ["a search for a fragment's poses with the learned potential PET-MAD (79 atoms): 422 s on 16 vCPUs (AMD EPYC).", "relaxations with a learned potential, and not DFT (79 atoms): 26 s on one shared H100.", "rev-vdW-DF2 relaxation of a slab, 6 runs (72 to 79 atoms): 53 to 322 s each on 16 vCPUs (AMD EPYC, Intel Xeon).", "rev-vdW-DF2 single point on a slab, with a search for lower electronic states, 3 runs (72 to 79 atoms): 18 to 442 s each on 16 vCPUs (AMD EPYC, Intel Xeon).", "r²SCAN+rVV10 single point on a slab, with a search for lower electronic states, 2 runs (72 to 79 atoms): 152 to 462 s each on 16 vCPUs (Intel Xeon).", "optB88-vdW single point on a slab, with a search for lower electronic states, 2 runs (72 to 79 atoms): 28 to 113 s each on 16 vCPUs (AMD EPYC, Intel Xeon).", "RPBE single point on a slab, with a search for lower electronic states, 2 runs (72 to 79 atoms): 21 to 30 s each on 16 vCPUs (AMD EPYC).", "rev-vdW-DF2 force constants of an adsorbate by finite differences in the DFT code, 2 runs (79 atoms): 224 to 543 s each on 16 vCPUs (AMD EPYC, Intel Xeon)."]}